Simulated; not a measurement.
{"formula": "PdPt7Bi2Sb2", "space_group": "I4/mmm", "property": "relaxed structure and formation energy", "method": {"name": "r²SCAN", "program": "dft", "known_error": "On compounds other than oxides and halides in our tests, it missed measured formation enthalpies by 0.06 eV per atom and volumes by 1.6% on average. Its competing phases and elements may have used any of our builds. Put on one zero, their energies agreed within 0.13 meV per atom in nine of ten, but about one magnetic run in fifty ended in another state."}, "notes": ["A learned potential took the relaxation's first steps, and DFT finished it. No distortion of lower symmetry was looked for, except any that an order of spins or orbitals brings, so the crystal may be unstable against one.", "The values with spin–orbit coupling rest on a further run, with no atom moved. All the others leave it out. In our tests on four compounds of Pb, formation energies lay 0.12 eV per atom below measured enthalpies on average without the coupling, and 0.03 below with it.", "The hull is built from a list of measured and predicted phases of these elements, in the same method. Most of those were relaxed by a learned potential and then loosely by DFT, which in a few left the potential's cell as it was.", "In our tests the cohesive energies of 22 transition metals missed by 0.4 eV per atom on average, and a compound carries its elements' errors in proportion.", "Without spin–orbit coupling, which lowers free atoms of Tl, Pb, Bi and Po, the cohesive energy is too high.", "The states at the Fermi level are averaged over about 0.1 eV.", "A label such as Pt1 counts that element's sites, in the structure's order.", "Our list of phases has no other structure of this formula, so none was compared."], "structure": {"cell": {"a": 3.969, "c": 31.775}, "sites": [["Pd", "2a", 0, 0, 0], ["Pt", "2b", 0, 0, 0.5], ["Pt", "4e", 0, 0, 0.301], ["Pt", "8g", 0, 0.5, 0.0634], ["Bi", "4e", 0, 0, 0.2133], ["Sb", "4e", 0, 0, 0.3829]], "relaxed_in": "r²SCAN", "before_relaxation": {"source": "a calculated one from the Alexandria database", "space_group": "I4/mmm", "cell": {"a": 3.997, "c": 32.092}, "sites": [["Pd", "2a", 0, 0, 0], ["Pt", "2b", 0, 0, 0.5], ["Pt", "4e", 0, 0, 0.3014], ["Pt", "8g", 0, 0.5, 0.0635], ["Bi", "4e", 0, 0, 0.2135], ["Sb", "4e", 0, 0, 0.3828]]}}, "values": {"formation_energy_eV_per_atom": -0.249, "energy_above_hull_meV_per_atom": 38, "cohesive_energy_eV_per_atom": 4.71, "band_gap_eV": 0.0, "states_at_fermi_level_per_eV_per_atom": 0.59, "unenhanced_sommerfeld_coefficient_mJ_per_K2_per_mol_of_atoms": 1.38, "density_g_per_cm3": 14.16, "volume_Å3_per_atom": 20.85, "magnetic_order": "none", "formation_energy_with_spin_orbit_eV_per_atom": -0.198, "band_gap_with_spin_orbit_eV": 0.0, "states_at_fermi_level_with_spin_orbit_per_eV_per_atom": 0.57, "dimensions_of_bonding": 3, "is_polar": false, "nearest_neighbours_Å": {"Pt–Sb": 2.6, "Pt–Bi": 2.79, "Pd–Pt": 2.81}, "neighbours": {"Pd": "12 Pt (4 at 2.81 and 8 at 2.83 Å) [cuboctahedron]", "Pt1": "4 Pd at 2.81 Å and 8 Pt at 2.83 Å [cuboctahedron]", "Pt2": "1 Sb at 2.60 Å and 5 Bi (1 at 2.79 and 4 at 2.84 Å)", "Pt3": "2 Sb at 2.62 Å, 6 Pt (4 at 2.81 and 2 at 2.83 Å) and 2 Pd at 2.83 Å", "Bi": "5 Pt (1 at 2.79 and 4 at 2.84 Å) [square pyramid]", "Sb": "5 Pt (1 at 2.60 and 4 at 2.62 Å)"}, "shortest_distances_of_other_pairs_Å": {"Bi–Bi": 3.65, "Pd–Pd": 3.97, "Sb–Sb": 3.97}, "lowest_mixture_of_other_formulas": [{"formula": "Pt5Sb2", "space_group": "Cmcm", "share_of_atoms": 0.474, "formation_energy_eV_per_atom": -0.302, "structure_is_by_analogy": true}, {"formula": "PtBi", "space_group": "P6_3/mmc", "share_of_atoms": 0.333, "formation_energy_eV_per_atom": -0.277, "structure_is_from": "the Materials Project"}, {"formula": "Pd8Sb3", "space_group": "R-3c", "share_of_atoms": 0.115, "formation_energy_eV_per_atom": -0.45, "structure_is_from": "the Materials Project"}, {"formula": "Pt", "share_of_atoms": 0.078}], "energy_above_that_mixture_meV_per_atom": 38}, "notes_on_the_results": {"notes": ["The formation energy is relative to fcc Pd (ferromagnetic in r²SCAN, unlike the real metal; the moments lower that metal by about 10 meV per Pd atom), fcc Pt, rhombohedral Bi and rhombohedral Sb.", "No lower state came from starting with parallel or opposed spins."]}, "run_times": {"relaxation_and_ground_state": ["The learned potential PET-MAD, first guess at the structure, which DFT may not use (12 atoms): 12 s on 4 vCPUs (Intel Xeon).", "r²SCAN single point, 7 runs (12 atoms): from 9 s (243 k-points, light settings) to 29 s (243 k-points, spin-polarised, light settings) on 4 vCPUs (AMD EPYC), summing to 2.5 min.", "r²SCAN single point, 3 runs (24 atoms, 100 k-points, spin-polarised, light settings): 21 to 30 s each on 16 vCPUs (AMD EPYC), summing to 81 s.", "r²SCAN relaxation (12 atoms, 200 k-points, 5 steps): 13 s on 16 vCPUs (Intel Xeon).", "r²SCAN single point with band energies (12 atoms, 200 k-points, bands at 119 k-points): 21 s on 16 vCPUs (AMD EPYC).", "r²SCAN single point with density of states (12 atoms, 81 k-points, 648-point k-mesh for the density of states): 22 s on 4 vCPUs (AMD EPYC).", "r²SCAN+SOC single point with density of states (12 atoms, 81 k-points, 648-point k-mesh for the density of states): 34 s on 16 vCPUs (AMD EPYC).", "Together these used 52 vCPU-minutes."]}}